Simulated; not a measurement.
{"formula": "RhPSe", "space_group": "P2_13", "property": "point defect", "of": {"defect": "Rh vacancy"}, "method": {"name": "HSE06 supercell at one k-point, with the atoms held where r²SCAN left them after a search in PBEsol, and corrected for its size", "program": "VASP 6.6.1, with our DFT code for the band gap and the permittivities, and pydefect 0.10.1 for the correction", "known_error": "This sort of defect wasn't checked systematically, but donors' levels deeper than 0.1 eV were 0.3 eV from measured ones on average, and anion vacancies' 0.5 eV."}, "notes": ["Each charge's spin was chosen at a k-point that splits degenerate levels, and in PBEsol unless another came close there, so a higher one may be the true one.", "The remaining notes are on the crystal's structure and ground state.", "A real form can lie above another if it is made at high pressure or temperature. DFT can also misrank two forms, as r²SCAN puts rutile above anatase, and hcp Co above bcc.", "The gap in r²SCAN is typically 20 to 30% too narrow, by our tests."], "caution": "Some of these results are doubtful; see the notes after them.", "structure": {"cell": {"a": 5.826}, "sites": [["Rh", "4a", 0.0138, 0.0138, 0.0138], ["P", "4a", 0.6135, 0.6135, 0.6135], ["Se", "4a", 0.3847, 0.3847, 0.3847]], "relaxed_in": "r²SCAN", "starting_structure": "a calculated one from the Materials Project"}, "values": {"host_band_gap_eV": 1.85, "further_charges_may_be_stable": true}, "ground_state": {"method": "r²SCAN", "program": "our DFT code", "energy_above_hull_meV_per_atom": 20, "magnetic_order": "none"}, "notes_on_the_results": {"notes": ["Charges from +3 to −3 were calculated, in a supercell of 48 atoms whose images lie 10.1 Å apart. There, at one mean-value k-point, away from Γ, VASP relaxed 24 defect structures with PBEsol, and then, with r²SCAN, the best at each charge that the defect held. A relaxation stops, often at its first step in the second functional, once it is predicted to gain under 4 meV more in the first or 8 meV in the second, and that gain is counted. One that runs out of steps may have up to 50 meV left. The size correction (after Kumagai and Oba) uses a static permittivity of 20.", "VASP then ran HSE06 on seven of the defect's structures and on the perfect cell, with the atoms held. Those are the states that were stable in r²SCAN or might become so, and the hybrid hasn't tested any other charge. The valence-band top is the perfect cell's highest level, moved by r²SCAN's step from its k-point to the true top, and the gap of 1.8 eV is HSE06's by our DFT code.", "As the Fermi level rises through the gap, the defect's charge goes from +3 to +2, then +1, then 0, then −1, then −2, then −3. (+3/+2) lies 0.26 eV above the valence-band top and 1.59 eV below the conduction-band bottom. (+2/+1) lies 0.42 eV above the valence-band top and 1.43 eV below the conduction-band bottom. (+1/0) lies 0.53 eV above the valence-band top and 1.32 eV below the conduction-band bottom. (0/−1) lies 1.02 eV above the valence-band top and 0.83 eV below the conduction-band bottom. (−1/−2) lies 1.08 eV above the valence-band top and 0.77 eV below the conduction-band bottom. (−2/−3) lies 1.25 eV above the valence-band top and 0.60 eV below the conduction-band bottom.", "Counting from the valence-band top, the study from r²SCAN's energies, in the same gap, has (+3/+2) at 0.27 eV; (+2/+1) at 0.42 eV; (+1/0) at 0.57 eV; (0/−1) at 0.98 eV; (−1/−2) at 1.11 eV; (−2/−3) at 1.31 eV.", "At a charge of +1, with two unpaired electrons and 43% of the atoms' spin on two P, its 3 nearest P (at first 2.37 Å away) move by 0.2 to 0.4 Å outwards, and its 3 nearest Se (at first 2.51 Å away) move about 0.05 Å inwards. At a charge of 0, with one unpaired electron and 51% of the atoms' spin on three P, its 3 nearest P (at first 2.37 Å away) move about 0.2 Å outwards, and its 3 nearest Se (at first 2.51 Å away) move about 0.05 Å inwards. At a charge of +2, with one unpaired electron and 42% of the atoms' spin on one P, its 3 nearest P (at first 2.37 Å away) move by 0.2 to 0.5 Å outwards, and its 3 nearest Se (at first 2.51 Å away) move about 0.05 Å inwards. At a charge of −1, with two unpaired electrons and 42% of the atoms' spin on three P, its 3 nearest P (at first 2.37 Å away) move about 0.1 Å outwards, and its 3 nearest Se (at first 2.51 Å away) move about 0.05 Å inwards. At a charge of +3, its 3 nearest P (at first 2.37 Å away) move about 0.45 Å outwards, and its 3 nearest Se (at first 2.51 Å away) move about 0.05 Å inwards.", "That near the valence-band top, and at so high a charge, (+3/+2) may not lie in the gap at all, given the error of the correction for the cell's size.", "The study in r²SCAN has these doubts, which the hybrid hasn't tested. Two or more of the vacancy's holes can bond the anions around it in many ways, and the search began from few of those. In our tests on cations' vacancies a wider one lowered some states by over 1 eV, and changed the stable charges of 25 of 38, mostly by adding a positive one low in the gap. So at the charges that hold that many holes the energy may be too high, and a stable charge or a level may be missing or wrong.", "In r²SCAN another spin lay about as low at a charge of 0 and −1. The hybrid wasn't run with that spin, so such a charge may be more stable than it seems here.", "The charges +2, +1, −1 and −2 are stable by 0.08 eV at most, which is within this method's error, so they may not all be stable.", "The remaining notes are on the crystal's structure and ground state.", "The crystal lies 20 meV per atom above another structure of this formula, one from Alexandria in space group Pca2_1."]}, "run_times": {"this_property": ["Our DFT code, r²SCAN single point (12 atoms, 54 k-points): 7 s on 4 vCPUs (AMD EPYC).", "Our DFT code, HSE06 single point with band energies (12 atoms, 5×5×5 k-mesh, bands at 3 k-points): 1.7 min on 16 vCPUs (AMD EPYC).", "Our DFT code, r²SCAN single point with band energies (12 atoms, 5×5×5 k-mesh, bands at 4 k-points): 11 s on 4 vCPUs (AMD EPYC).", "Our DFT code, r²SCAN DFPT Γ-point phonons, permittivity and Born charges with their ground state (12 atoms, 5×5×5 k-mesh, further k-points of its own for the field's response): 39 s on 16 vCPUs (AMD EPYC).", "pydefect, finite-size charge corrections, 33 runs: 1 to 3 s each on 4 vCPUs, summing to 66 s.", "Its runs, timed or not, include those on the perfect crystal, and the semilocal search for the defect's structures."]}}